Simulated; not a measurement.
{"formula": "ErIr3B2", "space_group": "P6/mmm", "property": "Mössbauer parameters", "of": {"nucleus": "193Ir"}, "method": {"name": "r²SCAN", "program": "our DFT code", "known_error": "These runs use's own PAW data, which differ from the ground state's."}, "notes": ["Spin–orbit coupling is left out, which can move the gradients at and beside Ir. In our tests it moved some heavy elements' by next to nothing, and Bi's in Bi₂Se₃ by over half.", "The remaining notes are on the crystal's structure and ground state.", "Er is calculated as trivalent, with its 4f electrons held in the core, so their moment and levels are left out. Its PAW file is pslibrary's, regenerated with an added f projector that was set by agreement with VASP.", "The ground state's values with spin–orbit coupling are our DFT code's without it, plus the changes that VASP finds in r²SCAN, since our DFT code can't add it with our PAW files that hold 4f electrons in the core."], "structure": {"cell": {"a": 5.422, "c": 3.119}, "sites": [["Er", "1a", 0, 0, 0], ["Ir", "3g", 0.5, 0, 0.5], ["B", "2c", "1/3", "2/3", 0]], "relaxed_in": "r²SCAN", "starting_structure": "a measured one from the Crystallography Open Database"}, "values": {"sites": {"Ir": {"isomer_shift_mm_per_s": 0.03, "quadrupole_splitting_mm_per_s": 2.77, "Vzz_1e21_V_per_m2": 17.3, "asymmetry": 0.49, "Vzz_axis": "along c"}}}, "ground_state": {"method": "r²SCAN", "program": "our DFT code", "energy_above_hull_meV_per_atom": 5, "magnetic_order_without_4f_moments": "none"}, "notes_on_the_results": {"notes": ["The parameters are for atoms at rest. Velocities are for the γ ray of 73 keV. The splitting has the sign of eQVzz, for the ground level's tabulated quadrupole moment Q of +751 mb (Stone, IAEA, INDC(NDS)-0833, 2021).", "By Löwdin's projections in our DFT code, Ir's d orbitals hold 7.86 electrons, and dxy + dx²−y² − (dxz + dyz)/2 − dz² is +0.07, with z along the axis of Vzz. These counts move charge from anions to cations, so they compare only between sites with like neighbours, and to about 0.03 electron. A positive imbalance makes Vzz more positive, but uneven p orbitals, which aren't counted, often outweigh it.", "The isomer shift is against Ir metal, from the density at the nucleus by a straight line that is fitted to the measured shifts of 7 sites. So few sites make the known error itself unsure, and five of them are complex ions, which we calculated in salts of our own choice. Any hyperfine field from the 4f moments of Er is left out.", "The remaining notes are on the crystal's structure and ground state.", "The crystal's relaxation began in space group C2/m with 6 atoms in the primitive cell, and ended within 0.03 Å of the higher symmetry of space group P6/mmm."]}, "run_times": {"this_property": ["Our DFT code, r²SCAN single point with electric field gradients (6 atoms, 4,860 k-points): 1.7 min on 4 vCPUs (Intel Xeon).", "Our DFT code, r²SCAN single point with electric field gradients on a coarser k-mesh as a check (6 atoms, 2,448 k-points): 32 s on 4 vCPUs (Intel Xeon).", "Our DFT code, r²SCAN single point (6 atoms, 1,080 k-points): 18 s on 4 vCPUs (AMD EPYC).", "Together these used 10 vCPU-minutes."]}}